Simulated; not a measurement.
{"formula": "FeNi4Pt4", "space_group": "I4/mmm", "property": "magnetic ground state among collinear orders", "method": {"name": "r²SCAN", "program": "dft", "known_error": "On metals of V to Ni other than oxides and halides in our tests, it told rightly whether a magnet has a net moment or is an antiferromagnet in 82 of 96, made strong magnets' net moments 14% too large on average, and gave moments to 13 of 22 that have no magnetic order. Its competing phases and elements may have used any of our builds. Put on one zero, their energies agreed within 0.13 meV per atom in nine of ten, but about one magnetic run in fifty ended in another state."}, "notes": ["The moments are spins alone, and a site's is that within a sphere whose radius is about 0.4 of its atom's shortest bond.", "The values with spin–orbit coupling rest on a further run, with no atom moved and the spins started along c. All the others leave it out.", "Moments that are too large can reverse the polarisation's sign, as they do in iron.", "r²SCAN puts the magnetic metals Cr, Fe and Co too low in energy beside many of their compounds, so one that has been made can seem unstable, most of all where that element is among its competing phases.", "In our tests r²SCAN made most magnetic metals' net moments too large, a few by over half. A weak moment can be several times too large, and even a large one may not be real."], "caution": "Some of these results are doubtful; see the notes after them.", "values": {"magnetic_order": "ferromagnetic", "kind_of_order_is_decided_in_this_method": true, "net_moment_μB_per_formula_unit": 7.97, "magnetisation_T": 0.79, "site_moments_μB": {"Fe": 3.36, "Ni": 0.91, "Pt": 0.37}, "spin_polarisation_at_fermi_level_percent": -55, "with_spin_orbit": {"sizes_of_spin_moments_μB": {"Fe": 3.35, "Ni": 0.91, "Pt": 0.36}, "net_spin_moment_μB_per_formula_unit": 8.0}, "without_it_on_the_same_k_points": {"sizes_of_spin_moments_μB": {"Fe": 3.37, "Ni": 0.93, "Pt": 0.39}, "net_spin_moment_μB_per_formula_unit": 8.18}, "list_of_orders": [{"order": "parallel spins", "energy_meV_per_magnetic_atom": 0}, {"order": "spins opposed in none of the Fe–Fe pairs at 3.67 Å and 1/4 at 5.95 Å", "energy_meV_per_magnetic_atom": 50}, {"order": "spins opposed in half of the Fe–Fe pairs at 3.67 Å and 1/4 at 5.95 Å", "energy_meV_per_magnetic_atom": 71}, {"order": "spins opposed in none of the Fe–Fe pairs at 3.67 Å and half at 5.95 Å", "energy_meV_per_magnetic_atom": 99}, {"order": "spins opposed in all of the Fe–Fe pairs at 3.67 Å and half at 5.95 Å", "energy_meV_per_magnetic_atom": 122}]}, "structure": {"cell": {"a": 8.011, "c": 3.674}, "sites": [["Fe", "2a", 0, 0, 0], ["Ni", "8i", 0.342, 0, 0], ["Pt", "8h", 0.3344, 0.3344, 0]], "relaxed_in": "r²SCAN", "starting_structure": "a calculated one from the Alexandria database"}, "ground_state": {"method": "r²SCAN", "program": "dft", "energy_above_hull_meV_per_atom": 68}, "notes_on_the_results": {"notes": ["By their coarse meshes of k-points, the list's energies can be several meV off.", "The polarisation is averaged over about 0.1 eV, and is negative since it favours the minority spin.", "The crystal lies 68 meV per atom above another structure of this formula, one from Alexandria in space group I4/mmm too but with its atoms arranged differently.", "This is the lowest state found from nine collinear starts. The list's distances and energies, per Fe or Ni atom, are from rougher runs with fewer k-points, on the structure relaxed from parallel spins. With the two compared states relaxed and with the full k-points, the best other state of short period (spins opposed in none of the pairs at 3.67 Å and half at 5.95 Å) lies 95 meV per Fe or Ni atom higher. An order that turns over less often, as with two layers up and two down, or unevenly, as with one spin in four, lies closer to parallel spins, at +50 meV per Fe or Ni atom in the rougher runs, but isn't counted as the best other state. At least one more order whose period is longer than the shortest in its direction lies closer too, and isn't counted either. The list leaves out further states, from +104 up."]}}